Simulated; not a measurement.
{"formula": "NaSn2VBr8", "space_group": "P2/m", "property": "refractive index and optical absorption", "method": {"name": "r²SCAN+U+rVV10 by independent particles, moved to HSE06's gap, without excitons, local fields, phonons or spin–orbit coupling", "program": "dft", "known_error": "We have no test on magnets, and in our tests on 54 other crystals with direct gaps over 1.2 eV, it missed the refractive index measured below the gap by 3% on average."}, "notes": ["HSE06 can hold up moments and open a false gap in a compound that is really a metal, as many with one d electron or a mixed valence are.", "The onsets share the error of HSE06's gap. In our tests on 44 magnetic insulators of 3d metals, HSE06 missed the measured gap, mostly an edge of absorption, by 0.7 eV on average, and was usually too wide.", "The remaining notes are on the crystal's structure and ground state.", "In our tests on five chlorides and bromides, the gap in r²SCAN with a U was up to 1.5 eV too narrow.", "r²SCAN+U+rVV10 can choose the wrong magnetic order, or give one to a crystal that really has none."], "caution": "Some of these results are doubtful; see the notes after them.", "structure": {"cell": {"a": 6.479, "b": 8.123, "c": 6.975, "beta": 92.6}, "sites": [["Na", "1a", 0, 0, 0], ["Sn", "2l", 0.5, 0.2609, 0.5], ["V", "1b", 0, 0.5, 0], ["Br", "2m", 0.266, 0, 0.6475], ["Br", "2n", 0.1938, 0.5, 0.695], ["Br", "4o", 0.2411, 0.2717, 0.1372]], "relaxed_in": "r²SCAN+U+rVV10 (U = 1 eV on V)", "starting_structure": "a calculated one from the Alexandria database"}, "values": {"refractive_index_at_long_wavelengths": 2.21, "electronic_permittivity": 4.87, "refractive_index_at_589_nm": 2.34, "refractive_index_at_589_nm_by_polarisation": {"at 5° from a": 2.3, "along b": 2.28, "nearly perpendicular to the ab plane": 2.47}, "birefringence_at_long_wavelengths": 0.139, "birefringence_at_589_nm": 0.197, "abbe_number": null, "onset_of_direct_absorption_at_1_per_μm_eV": 1.88, "onset_above_band_gap_eV": 0.23, "onset_of_direct_absorption_at_10_per_μm_eV": 3.08, "direct_absorption_at_589_nm_per_μm": 5.2, "efficiency_of_an_ideal_solar_cell_0.5_μm_thick_by_direct_absorption_percent": 21.6}, "ground_state": {"method": "r²SCAN+U+rVV10", "program": "dft", "energy_above_hull_meV_per_atom": 67, "magnetic_order": "antiferromagnetic"}, "notes_on_the_results": {"notes": ["Every transition is moved up by 0.90 eV, which makes the least direct gap 1.66 eV, as in HSE06. That is also its band gap, to within 0.02 eV.", "The transition across r²SCAN+U+rVV10's least direct gap is forbidden or nearly so: its Kane energy 2|p|²/m is under 0.01 eV. The first transition at that point whose mean Kane energy is 1 eV or more lies 2.54 eV higher.", "Some polarisation reaches 1 per μm at 1.75 eV, and at 2.13 eV all of them do, a spread of 0.38 eV. The first polarisation lies at 7° from c and the last along b, 90° apart. In between, the strongest absorption falls back to 1.2 per μm, at 1.84 eV.", "Up to 9 eV, the mean ε₂, smoothed by 0.1 eV, has peaks of 1.1 at 2.1 eV, 2.3 at 3.2 eV and 7.5 at 6.0 eV.", "Light of 589 nm lies above the direct gap, so the index there is the real part of a complex one, which we haven't tested and which can change fast with the wavelength. The mean index doesn't rise from 656 nm to 486, where it is 2.46 and 2.40, so it has no Abbe number.", "Sunlight (AM1.5G) offers 24.0 mA/cm² above the band gap of 1.65 eV, of which a film 500 nm thick on a mirror, with no reflection at its front, absorbs 17.5. With only the radiative loss of a perfect absorber with that gap, a film's efficiency would be 21.6%. That is as uncertain as the absorption near the edge.", "The shift exceeds the gap that it corrects, so the strength of the absorption near the edge is uncertain. Where that absorption is strong, the index is uncertain too, even at long wavelengths. In a magnet one shift for all transitions is crude, and those within an ion's own shell, which colour many such crystals, are missing."]}, "run_times": {"this_property": ["HSE06 single point with band energies (24 atoms, 12 k-points, bands at 4 k-points, spin-polarised): 55 s on 32 vCPUs (Intel Xeon).", "r²SCAN+U+rVV10 single point with independent-particle optics (24 atoms, 54 k-points, 244 bands, k·p interpolation between the k-points, spin-polarised): 3.5 min on 16 vCPUs (Intel Xeon).", "r²SCAN+U+rVV10 single point with independent-particle optics (24 atoms, 54 k-points, 1 k-point for the optics, 48 empty bands, spin-polarised): 4.1 min on 16 vCPUs (Intel Xeon).", "Together these used 2.5 vCPU-hours."]}}